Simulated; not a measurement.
{"formula": "C12H14Cl4CuF2N2", "space_group": "P2_1/c", "property": "magnetic ground state among collinear orders", "method": {"name": "r²SCAN+rVV10", "program": "dft", "known_error": "On insulators without a U in our tests, it told rightly whether a magnet has a net moment or is an antiferromagnet in 124 of 135, missed measured ordered moments by 0.4 μB on average, and gave an order to 9 of 22 that really have none. Its competing phases and elements may have used any of our builds. Put on one zero, their energies agreed within 0.13 meV per atom in nine of ten, but about one magnetic run in fifty ended in another state."}, "notes": ["The moments are spins alone, and a site's is that within a sphere whose radius is about 0.4 of its atom's shortest bond.", "A label such as Cl1 counts that element's sites, in the structure's order.", "r²SCAN binds monovalent Cu in halides too weakly against divalent Cu and the metal, by 0.3 to 0.5 eV for each Cu atom in our tests against measurement. So it makes the real CuCl, CuBr and CuI unstable, and halides with less Cu too stable.", "Without a U, the gap in r²SCAN+rVV10 of a compound with moments on an open d shell can be several times too narrow."], "caution": "Some of these results are doubtful; see the notes after them.", "values": {"magnetic_order": "ferromagnetic", "kind_of_order_is_decided_in_this_method": false, "net_moment_μB_per_formula_unit": 1.0, "magnetisation_T": 0.031, "site_moments_μB": {"Cu": 0.58, "Cl1": 0.08, "Cl2": 0.08}, "list_of_orders": [{"order": "spins opposed in none of the Cu–Cu pairs at 5.04 Å, none at 7.02 Å and all at 15.08 Å", "energy_meV_per_magnetic_atom": 0.0}, {"order": "parallel spins", "energy_meV_per_magnetic_atom": 0}, {"order": "spins opposed in half of the Cu–Cu pairs at 5.04 Å, none at 7.02 Å and all at 15.08 Å", "energy_meV_per_magnetic_atom": 8.7}, {"order": "spins opposed in half of the Cu–Cu pairs at 5.04 Å, all at 7.02 Å and none at 15.08 Å", "energy_meV_per_magnetic_atom": 9.0}, {"order": "spins opposed in all of the Cu–Cu pairs at 5.04 Å, none at 7.02 Å and all at 15.08 Å", "energy_meV_per_magnetic_atom": 22}]}, "structure": {"cell": {"a": 15.082, "b": 7.229, "c": 7.019, "beta": 97.5}, "sites": [["N", "4e", 0.1493, 0.0263, 0.523], ["H", "4e", 0.1108, 0.5611, 0.0958], ["H", "4e", 0.1344, 0.003, 0.3766], ["H", "4e", 0.1299, 0.1617, 0.5451], ["H", "4e", 0.227, 0.7009, 0.2947], ["H", "4e", 0.279, 0.2147, 0.3882], ["H", "4e", 0.3897, 0.7127, 0.4203], ["H", "4e", 0.4416, 0.2026, 0.5131], ["Cu", "2a", 0, 0, 0], ["C", "4e", 0.2448, 0.0079, 0.5866], ["C", "4e", 0.2744, 0.6144, 0.2332], ["C", "4e", 0.3036, 0.121, 0.5034], ["C", "4e", 0.3649, 0.6209, 0.3035], ["C", "4e", 0.3941, 0.1149, 0.5725], ["C", "4e", 0.4223, 0.504, 0.2228], ["Cl", "4e", 0.0208, 0.71, 0.2632], ["Cl", "4e", 0.152, 0.0388, 0.0665], ["F", "4e", 0.5101, 0.5045, 0.2938]], "relaxed_in": "r²SCAN+rVV10", "starting_structure": "a measured one from the Crystallography Open Database"}, "ground_state": {"method": "r²SCAN+rVV10", "program": "dft", "energy_above_hull_meV_per_atom": 167}, "notes_on_the_results": {"notes": ["By their coarse meshes of k-points, the list's energies can be several meV off.", "Its volume ends 6% smaller than in the measured structure from which it began. The calculation leaves out thermal and zero-point expansion.", "The magnetic order is undecided, since the lowest states are too close to rank with confidence. One of them has opposed spins and no net moment, and the values are for another. The pairs that Cl bridges at over 140° are Cu–Cl–Cu at 5.04 Å (164°).", "This is the lowest state found from 11 collinear starts. The list's distances and energies, per Cu, are from rougher runs with fewer k-points, on the structure relaxed from parallel spins. With the full k-points, and relaxed only where that promised a gain, the best other state lies within 0.1 meV per Cu of it. The list leaves out further states, from +9.0 up."]}}